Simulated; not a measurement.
{"formula": "Ca2YZn3", "space_group": "P4/mmm", "property": "plasma frequency and Fermi velocity", "method": {"name": "r²SCAN", "program": "The DFT code and BoltzTraP2 26.3.1", "known_error": "In our tests on 28 metals, its plasma frequencies missed the measured ones by 13% in the median and were mostly too high, most of all in the magnets Fe and FeSn, at 1.7 and 2.6 times the measured."}, "notes": ["BoltzTraP2 interpolated the bands from 2288 irreducible k-points. The sums over the Fermi surface are at 300 K, without spin–orbit coupling. The plasma frequency is Drude's, unscreened. All electrons are taken to have one mean free path λ, which isn't calculated. Correlations that make electrons heavier are left out."], "values": {"plasma_frequency_eV": 4.82, "rms_fermi_velocity_1e5_m_per_s": 5.93, "resistivity_times_mean_free_path_1e-16_ohm_m2": 13.0, "lowest_plasma_frequency_eV": 4.28, "highest_plasma_frequency_eV": 5.07, "resistivity_times_mean_free_path_along_best_axis_1e-16_ohm_m2": 11.8, "resistivity_times_mean_free_path_along_worst_axis_1e-16_ohm_m2": 16.0}, "structure": {"cell": {"a": 3.619, "c": 10.869}, "sites": [["Ca", "2g", 0, 0, 0.3304], ["Y", "1a", 0, 0, 0], ["Zn", "1d", 0.5, 0.5, 0.5], ["Zn", "2h", 0.5, 0.5, 0.1552]], "relaxed_in": "r²SCAN", "starting_structure": "a calculated one from the Alexandria database"}, "ground_state": {"method": "r²SCAN", "program": "dft", "energy_above_hull_meV_per_atom": 26, "magnetic_order": "none"}, "notes_on_the_results": {"notes": ["The plasma frequency is 5.07 eV in the ab plane and 4.28 along c, with a root mean square of 4.82. On their own k-mesh, these sums have 0.60 states per eV and atom at the Fermi level.", "The resistivity times λ is 11.8 × 10⁻¹⁶ Ω m² in the ab plane and 16.0 along c, with a harmonic mean of 13.0."]}, "run_times": {"this_property": ["r²SCAN single point with band energies, 2 runs (6 atoms, 324 k-points): 11 s (bands at 60 k-points) and 11 s (bands at 140 k-points) on 4 vCPUs (AMD EPYC).", "r²SCAN single point with band energies, 7 runs (6 atoms, 324 k-points): from 6 s (bands at 320 k-points) to 17 s (bands at 2,288 k-points) on 16 vCPUs (AMD EPYC), summing to 65 s.", "BoltzTraP2, band interpolation and Boltzmann transport, 5 runs (6 atoms, 6 bands): from 9 s (60 irreducible k-points) to 62 s (2,288 irreducible k-points) on 4 vCPUs (AMD EPYC), summing to 1.9 min.", "Together these used 26 vCPU-minutes."]}}